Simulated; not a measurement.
{"formula": "C12H24Cl2CuMn2N4O8", "space_group": "P-1", "property": "lattice thermal conductivity", "of": {"temperature_K": 300}, "method": {"name": "the phonons' Boltzmann equation with three-phonon, four-phonon and isotope scattering but none by spins, and wave-like tunnelling between branches, on forces from r²SCAN+rVV10", "program": "The DFT code, phono3py 4.13 and FourPhonon 1.3, with our own scripts for the force constants", "known_error": "In our tests near 300 K, some in PBEsol, crystals that were too anharmonic for this method or had imaginary modes came out at 0.3 to 4 times the measured value."}, "notes": ["An element's sites are numbered in the order in which the structure lists them.", "Wavevectors q are in the reciprocal axes of the conventional cell.", "The remaining notes are on the crystal's structure and ground state.", "Without a U, the gap in r²SCAN+rVV10 of a compound with moments on an open d shell can be several times too narrow.", "r²SCAN+rVV10 can choose the wrong magnetic order, or give one to a crystal that really has none."], "caution": "Some of these results are doubtful; see the notes after them.", "structure": {"cell": {"a": 6.536, "b": 8.215, "c": 10.777, "alpha": 110.88, "beta": 95.15, "gamma": 107.15}, "sites": [["N", "2i", 0.1315, 0.9479, 0.1514], ["N", "2i", 0.2323, 0.2529, 0.0599], ["H", "2i", 0.0399, 0.7133, 0.2069], ["H", "2i", 0.1016, 0.6721, 0.0439], ["H", "2i", 0.1089, 0.0298, 0.2427], ["H", "2i", 0.173, 0.0597, 0.5997], ["H", "2i", 0.2071, 0.3467, 0.1448], ["H", "2i", 0.2965, 0.9822, 0.1573], ["H", "2i", 0.302, 0.4567, 0.9736], ["H", "2i", 0.2937, 0.2307, 0.8698], ["H", "2i", 0.3114, 0.0411, 0.4663], ["H", "2i", 0.3828, 0.2452, 0.0845], ["H", "2i", 0.4369, 0.8568, 0.3092], ["H", "2i", 0.494, 0.3447, 0.7561], ["Cu", "1a", 0, 0, 0], ["Mn", "2i", 0.1134, 0.6405, 0.6374], ["C", "2i", 0.0234, 0.7478, 0.1183], ["C", "2i", 0.1995, 0.2714, 0.5274], ["C", "2i", 0.2169, 0.3075, 0.9441], ["C", "2i", 0.2936, 0.1404, 0.5598], ["C", "2i", 0.3097, 0.6561, 0.3903], ["C", "2i", 0.4895, 0.757, 0.3368], ["O", "2i", 0.0847, 0.2157, 0.409], ["O", "2i", 0.1589, 0.5104, 0.3049], ["O", "2i", 0.2348, 0.4272, 0.6218], ["O", "2i", 0.3176, 0.7244, 0.5159], ["Cl", "2i", 0.3139, 0.867, 0.8554]], "relaxed_in": "r²SCAN+rVV10", "starting_structure": "a measured one from the Crystallography Open Database"}, "values": {"conductivity_W_per_m_K": null}, "ground_state": {"method": "r²SCAN+rVV10", "program": "dft", "energy_above_hull_meV_per_atom": 115, "magnetic_order": "ferrimagnetic", "kind_of_order_is_decided_in_this_method": false}, "notes_on_the_results": {"notes": ["The conductivity isn't settled, since the calculation gives its phonons a mean width of 41.6% of their frequencies, counting none as over 100%, which is too wide for the method, whose limit is 8%. That width may be the method's error, since the crystal has stiff bonds, with phonons up to 3429 cm⁻¹, and where such bonds swing, as in a molecular ion, this method can overstate four-phonon scattering. Without four-phonon scattering, whose calculated rates are unsure once they are so high, the mean width would be 6.5%. The fitted force constants give no imaginary phonon.", "Much of the heat would pass by tunnelling between modes, which this method overestimates in a crystal of weakly bound layers, chains or molecules. The solution itself came to 2.43 W/(m K), as a mean over directions. That and the figures below may be far off, and count as no values. In our tests, crystals that were too anharmonic mostly came out at 0.4 to 0.9 times their measured conductivities, but CuI at 4 times. The force constants were fitted to the forces in 142 randomly displaced supercells, with Born charges found by perturbation theory with PBEsol+U, on the crystal as relaxed in that, with a U of 7 eV on Cu and 3.9 eV on Mn.", "By direction, the solution came to 2.25 W/(m K) along a, 2.19 along b and 2.69 along c, and its principal values are 1.78, 1.88 and 3.64. The lowest lies 13° from the normal to b and c. The lowest isn't settled, since much of it is tunnelling between modes, which this method overestimates across weakly bound layers or chains. The middle principal value, 1.88, may be too high, since 99% of it is tunnelling between modes, which this method overestimates across weakly bound chains or molecules.", "The forces are those of the ferrimagnetic state that was calculated, at 0 K. Its spins then have less symmetry than the crystal, so the fit averages the force constants over their domains, and misses the harmonic forces by 0.2%. Heat that the spins carry is left out, and so is their scattering of phonons. That scattering would lower the lattice's part, above all where the spins are disordered. In our test at 300 K, MnF₂, MnO and MnTe, and NiO and Fe₂O₃ with a U, came out at 0.7 to 1.4 times their measured conductivities, but Cr₂O₃ at 3.4 times.", "The heat capacity is 1.77 MJ/(m³ K). In displacements as large as classical thermal motion's, the cubic forces are 13% of the harmonic ones. The strongest bonds set that figure, which says little of a loosely held atom. Over all the modes, most of which carry little heat, the phonons' widths are on average 41.6% of their frequencies, and would be 6.5% without four-phonon scattering. Four-phonon collisions make 62% of the scattering of those that carry the heat.", "Half of the heat is carried by phonons below 68 cm⁻¹, and nine tenths below 303, in a spectrum that reaches 3429 and whose widest gap runs from 1668 to 3007. Half is carried by free paths of over 0.33 nm, in modes that hold 2.7% of the heat capacity. Half is carried by phonons that are faster than 1.3 km/s, and half by those that live longer than 0.30 ps. These medians follow whichever modes still carry the heat, so more scattering can raise them.", "By frequency, in steps of 50 cm⁻¹ from zero, the shares of the heat are 44, 15, 10, 9, 4, 8, 5, 0, 0 and 3%, with 2% above 500. By branch, counted from the lowest at each wavevector, the first 6 carry 17, 17, 3, 7, 2 and 1%, and the other 153 together 53%.", "These are the 8 modes with the largest shares of the heat on this mesh of 75 wavevectors, each with its number of equivalent wavevectors, its frequency, speed and lifetime, and their joint share: branch 1 at q = (1/5, −1/5, 0), ×2, 25 cm⁻¹, 2.5 km/s, 1.0 ps, 5.6%; branch 4 at q = (0, 1/5, 0), ×2, 34 cm⁻¹, 3.3 km/s, 0.41 ps, 3.4%; branch 2 at q = (0, 1/5, 0), ×2, 21 cm⁻¹, 2.0 km/s, 0.98 ps, 3.1%; branch 2 at q = (0, 0, 1/3), ×2, 27 cm⁻¹, 1.9 km/s, 0.73 ps, 2.7%; branch 4 at q = (1/5, 0, 0), ×2, 43 cm⁻¹, 2.8 km/s, 0.35 ps, 2.5%; branch 1 at q = (1/5, 0, 0), ×2, 20 cm⁻¹, 1.8 km/s, 0.76 ps, 2.4%; branch 1 at q = (0, 1/5, −1/3), ×2, 24 cm⁻¹, 1.8 km/s, 0.66 ps, 2.0%; branch 2 at q = (1/5, 1/5, −1/3), ×2, 32 cm⁻¹, 1.7 km/s, 0.84 ps, 1.9%. The modes nearest Γ also stand for the longer waves that the mesh misses, so their shares, and those of the lowest frequencies, depend on the mesh. The four-phonon rates are sampled at random, so the lifetime and share of a mode that is scattered mostly that way can be far off.", "It would be 8% higher without four-phonon scattering, the same with one isotope of each element, and the same by relaxation times, which treat every collision as resisting the flow. Tunnelling between modes gives 98% of it, or 2.4 W/(m K), which is left out of the shares of the heat above. In grains of 100 nm, whose walls scatter every phonon, it is 2.43 W/(m K), or 100% as much. That includes 2.4 W/(m K) of tunnelling, which was calculated again with the walls' scattering added to the modes' widths. Of the heat in those grains, tunnelling aside, half is carried below 69 cm⁻¹ and nine tenths below 303, and the lowest three branches carry 36%. Tunnelling isn't calculated again for the mean values without four-phonon scattering and with one isotope of each element, but is held at 2.4 W/(m K).", "By the fitted force constants, the lowest optical mode at Γ is 33 cm⁻¹, with 81% of its kinetic energy on O (29% on O3 and 28% on O4); and the lowest mode of the waves that double the cell, at q = (0, 1/2, 0), is 21 cm⁻¹, with 36% of its kinetic energy on Cl, 21% on C, 13% on O, 12% on Cu and 11% on N. Under 40 cm⁻¹ the fit can be off by tens of cm⁻¹, and can hide a weak instability. A mode can be low because its atoms are heavy, so these shares needn't show which atom is held most loosely.", "At 300 K its phonons are strongly damped. Heat then also shifts their frequencies, which is left out, and can change the value by a third or more. The widths and the four-phonon share may be too high, and the conductivity too low, since the crystal has stiff bonds, with phonons up to 3429 cm⁻¹, and where such bonds swing, as in a molecular ion, this method can overstate four-phonon scattering. Hydrogen's zero-point motion is large, and its effect on the force constants is left out. In our test, r²SCAN gave LiH 1.5 times its measured conductivity, and NaH 3 times a pressed pellet's.", "In its harmonic spectrum, by frozen waves, a mode at Γ or on the zone's boundary is too soft, beside the calculation's noise, to be sure of its frequency or that it's real.", "The remaining notes are on the crystal's structure and ground state.", "The magnetic order is undecided, since the lowest states are too close to rank with confidence."]}, "run_times": {"this_property": ["Drawing of randomly displaced supercells: 17 s on 4 vCPUs (Intel Xeon).", "r²SCAN+rVV10 single point, 146 runs (spin-polarised): from 13 s (159 atoms, 4 k-points) to 4.1 min (265 atoms, 9 k-points) on 16 vCPUs, summing to 2.7 h.", "PBEsol+U single point, 2 runs (53 atoms, 24 k-points, spin-polarised): 12 to 29 s each on 16 vCPUs.", "PBEsol+U search for the lowest filling of the orbitals (53 atoms, 6 k-points, spin-polarised, light settings): 51 s on 4 vCPUs (Intel Xeon).", "PBEsol+U relaxation, 2 runs (53 atoms, spin-polarised): 1.9 min (90 k-points, 2 steps) and 3.3 min (24 k-points, 13 steps) on 16 vCPUs (Intel Xeon).", "PBEsol+U single point with band energies, 2 runs (53 atoms, 90 k-points, spin-polarised): 2.0 min (bands at 66 k-points) and 5.3 min (bands at 110 k-points) on 16 vCPUs (Intel Xeon).", "PBEsol+U DFPT permittivity and Born charges with their ground state (53 atoms, 30 k-points, further k-points of its own for the field's response, spin-polarised): 3.3 min on 16 vCPUs (Intel Xeon).", "phono3py and FourPhonon, phonon Boltzmann transport with three-phonon scattering and randomly sampled four-phonon processes, after a fit of force constants to given forces (53 atoms, 75 three-phonon q-points): 1.7 h on 16 vCPUs (Intel Xeon).", "Together these used 74 vCPU-hours."]}}